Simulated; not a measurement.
{"formula": "CaMg2Ga6", "space_group": "P6/mmm", "property": "Bader charges", "method": {"name": "r²SCAN, with Bader's analysis of the density", "program": "our DFT code", "known_error": "In our tests on over 100 crystals, our DFT code's and VASP's mean charges of an element differed by 0.01 e in the median, and by about 0.3 e at most, in perchlorates, where our DFT code's match a calculation with all the electrons."}, "notes": ["A Bader charge is not an oxidation state: in a salt it's usually smaller, and in an alloy it also counts how the atoms share the space.", "Our own script averages the atoms' charges, and gives any maximum of the density on a bond between two like atoms of a non-metal or metalloid to those atoms.", "Electrons between the atoms, as in an electride, count as an atom's unless the density has a maximum there."], "caution": "The crystal's structure or ground state is in some doubt; see the notes after the results.", "values": {"mean_charges_e": {"Ca": 1.32, "Mg": 1.55, "Ga": -0.73}, "mean_basin_volumes_Å3": {"Ca": 13.6, "Mg": 7.5, "Ga": 24.8}}, "structure": {"cell": {"a": 7.498, "c": 3.638}, "sites": [["Ca", "1a", 0, 0, 0], ["Mg", "2c", "1/3", "2/3", 0], ["Ga", "6k", 0.3373, 0, 0.5]], "relaxed_in": "r²SCAN", "starting_structure": "a calculated one from the Alexandria database"}, "ground_state": {"method": "r²SCAN", "program": "our DFT code", "energy_above_hull_meV_per_atom": 86, "magnetic_order": "none"}, "notes_on_the_results": {"notes": ["The remaining notes are on the crystal's structure and ground state.", "Started from a learned potential's guess instead, DFT relaxes the crystal into another form, with space group P6/mmm and 20.50 Å³ per atom, which is 5 meV per atom lower."]}, "run_times": {"this_property": ["Our DFT code, r²SCAN single point with Bader charges (9 atoms, 686 k-points): 39 s on 4 vCPUs (Intel Xeon)."]}}